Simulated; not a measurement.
{"material": "amorphous Ti₀.₈Si₀.₂O₁.₇₁N₀.₁₉ on 4H-SiC", "family": "amorphous insulators on GaN and silicon carbide", "design": {"channel": "4H-SiC", "host": "Ti", "guest": "Si", "share": 0.2, "nitrogen": 0.1}, "what": "band alignment of amorphous Ti₀.₈Si₀.₂O₁.₇₁N₀.₁₉ on 4H-SiC(0001)", "method": "The line-up is the mean of 10 stacks in r²SCAN, and the insulator's edges are the median of 6 vibrating cells in dielectric-dependent PBE0. All were quenched with the learned potential PET-MAD. The channel's edges are HSE06's, with spin–orbit coupling. The code is our DFT code, but for the channel's lattice and spin–orbit shift and the permittivity, which are VASP's. The interfaces are abrupt, with no interlayer. A stack has a gap if r²SCAN gives it over 0.3 eV at its one k-point. The others are averaged in, and the barriers are unsound if they are the majority. VASP is version 6.6.1, in our patched build r9 for the channel, and our patched build r10 for the permittivity. Stacks and cells of the glass are tested by their structures, with limits of our own, and those that fail are left out of the means. A stack fails if no chain of bonds leads through its insulator, if it holds a molecule of N₂, or if it partly crystallised. A cell of the glass fails for either of the last two reasons, and also counts as partly crystallised if neighbouring cations' bond-order vectors q₆ overlap by over 0.5 on average. One with a bond between two anions is also run in r²SCAN on 2×2×2 k-points, and fails unless it has a gap of at least 0.5 eV there. Any that fail several tests are counted under only one. The method's own check against measurements was made without these tests. In 1 of the 6 cells of the glass that count, the relaxation stopped with a force of over 0.1 eV/Å left. The largest is 0.53 eV/Å. In 5 of the 6 cells of the glass that count, the conduction edge passes over a different number of empty levels in the snapshot than at rest, so its shift with the vibrations is partly a change of level. PET-MAD gives forces in two ways, as the gradient of its energy and by a quicker direct prediction, which needn't agree with it. The glass alone was quenched with the gradient. The stacks, and the glasses in the method's own check against measurements, were quenched with the direct forces. On average, the middles of the stacks' films are 96% as dense as the glass. The optical permittivity is from r²SCAN in VASP.", "check_against_measurements": {"summary": "Barriers for holes were compared with 18 photoemission values from three groups, mostly of simple oxides on GaN. A change of insulator within one group's values was 0.63 eV off, against 1.03 eV for predicting no change, but among the metal oxides alone it was hardly better than predicting no change. Barriers for electrons failed the same check (1.6 eV off, no better than no change), and oxynitrides, the interface's own dipole and the other properties are unchecked.", "properties": {"barrier for holes": {"bar": "missed, with an error in a change of 0.63 eV, where 0.5 was allowed and predicting no change gives 1.03", "least_change_taken_as_resolved": "0.65 eV"}}, "failed": {"barrier for electrons": "an error in a change of 1.63 eV, against a bar of 0.50 and 1.60 for predicting no change"}}, "known_limit": "Against 12 measured cases on GaN and SiC, ten of this method's conduction edges were within about 0.8 eV, as often high as low. MgO's was about 3 eV too low, and that of an oxide of Al and Ti 1.5 eV too high. So a change in the barrier for electrons between insulators was no better than predicting none.", "caveats": ["By our own rule, a cell is partly crystallised if its cations' strongest Bragg peak is over half a perfect crystal's. Glassy ones have 0.15 to 0.4 of it, and some lie between.", "The hybrid's gaps of these glasses can miss those of real films by about 2 eV either way. Silica's is 9.9 eV against a measured 8.9 (Afanas'ev and Stesmans, 2000), and MgO's barriers on GaN are 2.3 eV for holes and 0.1 for electrons, against a measured 1.2 and 2.8 (Supardan and colleagues, 2019)."], "percent_of_stacks_with_a_gap": 100.0, "channel_gap_ev": 3.137, "values": {"electron_barrier_ev": -0.123, "hole_barrier_ev": 1.672, "insulator_gap_ev": 4.686, "density_g_cm3": 2.938, "optical_permittivity": 4.017}, "standard_errors_of_sampling": {"electron_barrier_ev": 0.084, "hole_barrier_ev": 0.092, "insulator_gap_ev": 0.11, "density_g_cm3": 0.032, "optical_permittivity": 0.068}, "tests_of_the_structures": {"stacks": {"calculated": 10, "passed": 10}, "cells_of_the_glass": {"calculated": 6, "passed": 6}}, "definitions": "The barrier for holes is the channel's valence edge less the insulator's, and that for electrons is the insulator's conduction edge less the channel's. By our own rule, the glass's valence edge passes over one filled level for every 20 anions, which in oxides usually puts it 0.2 to 0.7 eV under the highest, and with nitrogen can put it further. Its conduction edge passes over up to as many empty levels that are spread over fewer than ten atoms.", "run_times": ["r²SCAN and HSE06 on the channel's crystal in our DFT code (8 atoms): 8 s on 16 vCPUs (Intel Xeon).", "melt and quench of the insulator on the channel with PET-MAD, 10 runs (281 atoms): 1,160 to 2,213 s each on 16 vCPUs (AMD EPYC).", "r²SCAN relaxation of the stack in our DFT code, 10 runs (377 atoms): 191 to 463 s each on 16 vCPUs (AMD EPYC, Intel Xeon).", "melt, quench and vibrations of the glass with PET-MAD, on its energy's gradient, 6 runs (102 atoms): 2,100 to 6,416 s each on 4 vCPUs (AMD EPYC, Intel Xeon).", "r²SCAN relaxation of the glass in our DFT code, 6 runs (102 atoms): 145 to 628 s each on 16 vCPUs (AMD EPYC, Intel Xeon).", "levels of the glass in our DFT code, once with HSE06 and twice with dielectric-dependent PBE0, 6 runs (102 atoms): 297 to 388 s each on 16 vCPUs (AMD EPYC)."]}